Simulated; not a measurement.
{"formula": "Sr2Zn3Al4Ge", "space_group": "P-4m2", "property": "plasma frequency and Fermi velocity", "method": {"name": "r²SCAN", "program": "The DFT code and BoltzTraP2 26.3.1", "known_error": "In our tests on 28 metals, its plasma frequencies missed the measured ones by 13% in the median and were mostly too high, most of all in the magnets Fe and FeSn, at 1.7 and 2.6 times the measured."}, "notes": ["BoltzTraP2 interpolated the bands from 4301 irreducible k-points. The sums over the Fermi surface are at 300 K, without spin–orbit coupling. The plasma frequency is Drude's, unscreened. All electrons are taken to have one mean free path λ, which isn't calculated. Correlations that make electrons heavier are left out."], "structure": {"cell": {"a": 4.344, "c": 10.982}, "sites": [["Sr", "2g", 0, 0.5, 0.2469], ["Zn", "1a", 0, 0, 0], ["Zn", "2g", 0, 0.5, 0.6352], ["Al", "1c", 0.5, 0.5, 0.5], ["Al", "1d", 0, 0, 0.5], ["Al", "2g", 0, 0.5, 0.8679], ["Ge", "1b", 0.5, 0.5, 0]], "relaxed_in": "r²SCAN", "starting_structure": "a calculated one from the Alexandria database"}, "values": {"plasma_frequency_eV": 4.16, "rms_fermi_velocity_1e5_m_per_s": 6.81, "resistivity_times_mean_free_path_1e-16_ohm_m2": 20.9, "lowest_plasma_frequency_eV": 3.05, "highest_plasma_frequency_eV": 4.61, "resistivity_times_mean_free_path_along_best_axis_1e-16_ohm_m2": 17.7, "resistivity_times_mean_free_path_along_worst_axis_1e-16_ohm_m2": 32.4}, "ground_state": {"method": "r²SCAN", "program": "dft", "energy_above_hull_meV_per_atom": 52, "magnetic_order": "none"}, "notes_on_the_results": {"notes": ["The plasma frequency is 4.61 eV in the ab plane and 3.05 along c, with a root mean square of 4.16. On their own k-mesh, these sums have 0.30 states per eV and atom at the Fermi level.", "The resistivity times λ is 17.7 × 10⁻¹⁶ Ω m² in the ab plane and 32.4 along c, with a harmonic mean of 20.9."]}, "run_times": {"this_property": ["r²SCAN single point with band energies (10 atoms, 256 k-points, bands at 50 k-points): 26 s on 4 vCPUs (AMD EPYC).", "r²SCAN single point with band energies, 11 runs (10 atoms, 256 k-points): from 12 s (bands at 252 k-points) to 56 s (bands at 2,151 k-points) on 16 vCPUs (AMD EPYC), summing to 4.7 min.", "BoltzTraP2, band interpolation and Boltzmann transport, 5 runs (10 atoms): from 2 s (4 bands, 50 irreducible k-points) to 20 s (5 bands, 1,632 irreducible k-points) on 4 vCPUs (AMD EPYC), summing to 36 s.", "BoltzTraP2, band interpolation and Boltzmann transport (10 atoms, 5 bands, 4,301 irreducible k-points): 3.9 min on 32 vCPUs (AMD EPYC).", "Together these used 3.4 vCPU-hours."]}}